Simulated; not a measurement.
{"formula": "Rh14IrPt", "space_group": "Amm2", "property": "Mössbauer parameters", "of": {"nucleus": "193Ir"}, "method": {"name": "r²SCAN", "program": "dft", "known_error": "These runs use's own PAW data, which differ from the ground state's."}, "notes": ["Spin–orbit coupling is left out, which can move the gradients at and beside Ir and Pt. In our tests it moved some heavy elements' by next to nothing, and Bi's in Bi₂Se₃ by over half.", "Where the asymmetry is near 1, the signs and Vzz's axis say little."], "values": {"sites": {"Ir": {"isomer_shift_mm_per_s": 0.54, "quadrupole_splitting_mm_per_s": -0.16, "Vzz_1e21_V_per_m2": -0.92, "asymmetry": 0.82, "Vzz_axis": "along b (towards a neighbouring Pt)"}}}, "structure": {"cell": {"a": 8.811, "b": 5.392, "c": 9.34}, "sites": [["Rh", "2a", 0, 0, 0], ["Rh", "2a", 0, 0, 0.5001], ["Rh", "4c", 0.2463, 0, 0.1658], ["Rh", "4c", 0.2502, 0, 0.6672], ["Rh", "4d", 0, 0.2498, 0.7499], ["Rh", "4e", 0.5, 0.2496, 0.5833], ["Rh", "8f", 0.2482, 0.2478, 0.9169], ["Ir", "2b", 0.5, 0, 0.8334], ["Pt", "2b", 0.5, 0, 0.3334]], "relaxed_in": "r²SCAN", "starting_structure": "a calculated one from the Alexandria database"}, "ground_state": {"method": "r²SCAN", "program": "dft", "energy_above_hull_meV_per_atom": 33, "magnetic_order": "none"}, "notes_on_the_results": {"notes": ["The parameters are for atoms at rest. Velocities are for the γ ray of 73 keV. The splitting has the sign of eQVzz, for the ground level's tabulated quadrupole moment Q of +751 mb (Stone, IAEA, INDC(NDS)-0833, 2021).", "At Ir, a coarser mesh of k-points changes the quadrupole splitting by 0.02 mm/s.", "By Löwdin's projections in the DFT code, Ir's d orbitals hold 7.83 electrons, and dxy + dx²−y² − (dxz + dyz)/2 − dz² is 0.00, with z along the axis of Vzz. These counts move charge from anions to cations, so they compare only between sites with like neighbours, and to about 0.03 electron. A positive imbalance makes Vzz more positive, but uneven p orbitals, which aren't counted, often outweigh it.", "The isomer shift is against Ir metal, from the density at the nucleus by a straight line that is fitted to the measured shifts of 7 sites. So few sites make the known error itself unsure, and five of them are complex ions, which we calculated in salts of our own choice."]}, "run_times": {"this_property": ["r²SCAN single point with electric field gradients (16 atoms, 1,008 k-points): 3.4 min on 4 vCPUs (Intel Xeon).", "r²SCAN single point with electric field gradients on a coarser k-mesh as a check (16 atoms, 480 k-points): 5.2 min on 4 vCPUs (Intel Xeon).", "r²SCAN single point (16 atoms, 1,080 k-points): 49 s on 16 vCPUs (AMD EPYC).", "Together these used 47 vCPU-minutes."]}}